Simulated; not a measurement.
{"formula": "K2CdBe2S4", "space_group": "C2/m", "property": "electric field gradients and quadrupole couplings", "method": {"name": "r²SCAN", "program": "dft", "known_error": "In our tests on 74 crystals, 83 quadrupole couplings of various elements lay typically 10% from the measured ones, and within 25% four times in five, though small ones can be far off."}, "notes": ["The gradients are for atoms at rest. Vzz is the tensor's principal value of largest size. A coupling is the size of eQVzz/h, for the isotope's tabulated quadrupole moment Q (Stone, IAEA, INDC(NDS)-0833, 2021). A site's number counts its element's sites in the structure's order.", "The remaining notes are on the crystal's structure and ground state.", "The gap in r²SCAN is typically 20 to 30% too narrow, by our tests."], "structure": {"cell": {"a": 14.886, "b": 3.683, "c": 7.315, "beta": 110.31}, "sites": [["K", "4i", 0.1246, 0, 0.5272], ["Cd", "2a", 0, 0, 0], ["Be", "4i", 0.322, 0, 0.0218], ["S", "4i", 0.2137, 0, 0.1581], ["S", "4i", 0.4622, 0, 0.2164]], "relaxed_in": "r²SCAN", "starting_structure": "a calculated one from the Alexandria database"}, "values": {"sites": {"K": {"Vzz_1e21_V_per_m2": -1.21, "asymmetry": 0.57, "Vzz_axis": "at 66° to its shortest bond (to S)", "isotope": "39K", "quadrupole_coupling_size_MHz": 1.77, "highest_NQR_line_MHz": 0.93}, "Cd": {"Vzz_1e21_V_per_m2": 18.8, "asymmetry": 0.05}, "Be": {"Vzz_1e21_V_per_m2": -0.25, "asymmetry": 0.09, "isotope": "9Be", "quadrupole_coupling_size_MHz": 0.325, "highest_NQR_line_MHz": 0.162}, "S1": {"Vzz_1e21_V_per_m2": -3.65, "asymmetry": 0.46, "isotope": "33S", "quadrupole_coupling_size_MHz": 6.12, "highest_NQR_line_MHz": 3.17}, "S2": {"Vzz_1e21_V_per_m2": 1.71, "asymmetry": 0.09, "isotope": "33S", "quadrupole_coupling_size_MHz": 2.87, "highest_NQR_line_MHz": 1.44}}}, "ground_state": {"method": "r²SCAN", "program": "dft", "energy_above_hull_meV_per_atom": 45, "magnetic_order": "none"}, "run_times": {"this_property": ["r²SCAN single point with electric field gradients (9 atoms, 200 k-points): 11 s on 4 vCPUs (Intel Xeon)."]}}